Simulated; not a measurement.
{"material": "amorphous Sc₀.₆Sr₀.₄O₀.₇₉N₀.₃₄ on 4H-SiC", "family": "amorphous insulators on GaN and silicon carbide", "design": {"channel": "4H-SiC", "host": "Sc", "guest": "Sr", "share": 0.4, "nitrogen": 0.3}, "what": "one periodic stack of amorphous Sc₀.₆Sr₀.₄O₀.₇₉N₀.₃₄ and 4H-SiC(0001), with two interfaces", "formula": "Sc30Sr20C120H24N20O47Si120", "method": "Quenched from the melt with the learned potential PET-MAD, and partly relaxed in r²SCAN with the channel's inner planes held. The barriers use this stack's line-up, HSE06 edges for the channel, and dielectric-dependent PBE0 edges for the vibrating glass. The channel is two mirrored halves, whose backs are capped with hydrogen and face each other across a gap.", "check_against_measurements": {"summary": "Barriers for holes were compared with 18 photoemission values from three groups, mostly of simple oxides on GaN. A change of insulator within one group's values was 0.63 eV off, against 1.03 eV for predicting no change, but among the metal oxides alone it was hardly better than predicting no change. Barriers for electrons failed the same check (1.6 eV off, no better than no change), and oxynitrides, the interface's own dipole and the other properties are unchecked.", "properties": {"barrier for holes": {"bar": "missed, with an error in a change of 0.63 eV, where 0.5 was allowed and predicting no change gives 1.03", "least_change_taken_as_resolved": "0.65 eV"}}, "failed": {"barrier for electrons": "an error in a change of 1.63 eV, against a bar of 0.50 and 1.60 for predicting no change"}}, "known_limit": "Against 12 measured cases on GaN and SiC, ten of this method's conduction edges were within about 0.8 eV, as often high as low. MgO's was about 3 eV too low, and that of an oxide of Al and Ti 1.5 eV too high. So a change in the barrier for electrons between insulators was no better than predicting none.", "caveats": ["By our own rule, a cell is partly crystallised if its cations' strongest Bragg peak is over half a perfect crystal's. Glassy ones have 0.15 to 0.4 of it, and some lie between.", "The hybrid's gaps of these glasses can miss those of real films by about 2 eV either way. Silica's is 9.9 eV against a measured 8.9 (Afanas'ev and Stesmans, 2000), and MgO's barriers on GaN are 2.3 eV for holes and 0.1 for electrons, against a measured 1.2 and 2.8 (Supardan and colleagues, 2019)."], "quench_ps": 13.8, "partly_crystallised": false, "strongest_bragg_peak_of_the_cations": 0.227, "barriers_ev": {"electrons": 0.443, "holes": 0.01}, "r2scan_gap_at_one_k_point_ev": 0.665, "largest_force_left_ev_angstrom": 0.083, "structure_from_learned_potential": {"lattice_angstrom": [[9.228, 5.328, 0.0], [-9.228, 5.328, 0.0], [0.0, 0.0, 50.01]], "sites_fractional": [["Si", 0.0008, 0.5031, 0.5431], ["Si", 0.1631, 0.8367, 0.5488], ["Si", 0.9975, 0.0035, 0.5482], ["Si", 0.1663, 0.3376, 0.5499], ["Si", 0.3333, 0.6717, 0.5479], ["Si", 0.3266, 0.1616, 0.5471], ["Si", 0.4979, 0.5055, 0.55], ["Si", 0.6669, 0.8382, 0.5487], ["Si", 0.5004, 0.0033, 0.5507], ["Si", 0.6745, 0.3397, 0.5488], ["Si", 0.8335, 0.6748, 0.5479], ["Si", 0.8294, 0.1668, 0.5469], ["C", 0.1674, 0.6722, 0.535], ["C", 0.3318, 0.9986, 0.5355], ["C", 0.1645, 0.1707, 0.5357], ["C", 0.3311, 0.5019, 0.5361], ["C", 0.5003, 0.8372, 0.536], ["C", 0.4993, 0.335, 0.5373], ["C", 0.6645, 0.6689, 0.5357], ["C", 0.8323, 0.0021, 0.5349], ["C", 0.6653, 0.1694, 0.5352], ["C", 0.8349, 0.5073, 0.5347], ["C", 0.9997, 0.8384, 0.5352], ["C", 0.0001, 0.3341, 0.5353], ["Si", 0.1671, 0.6682, 0.4972], ["Si", 0.3334, 0.9995, 0.498], ["Si", 0.1662, 0.1676, 0.4979], ["Si", 0.3332, 0.4999, 0.4981], ["Si", 0.5004, 0.8344, 0.4982], ["Si", 0.4999, 0.3336, 0.4986], ["Si", 0.6658, 0.6669, 0.498], ["Si", 0.8327, 0.9997, 0.4976], ["Si", 0.6654, 0.1665, 0.4979], ["Si", 0.8331, 0.5011, 0.4971], ["Si", 0.0001, 0.8346, 0.4977], ["Si", 0.0004, 0.3331, 0.4973], ["C", 0.1667, 0.5, 0.4851], ["C", 0.3333, 0.8333, 0.4851], ["C", 0.1667, 1.0, 0.4851], ["C", 0.3333, 0.3333, 0.4851], ["C", 0.5, 0.6667, 0.4851], ["C", 0.5, 0.1667, 0.4851], ["C", 0.6667, 0.5, 0.4851], ["C", 0.8333, 0.8333, 0.4851], ["C", 0.6667, 1.0, 0.4851], ["C", 0.8333, 0.3333, 0.4851], ["C", 0.0, 0.6667, 0.4851], ["C", 0.0, 0.1667, 0.4851], ["Si", 0.1667, 0.5, 0.4473], ["Si", 0.3333, 0.8333, 0.4473], ["Si", 0.1667, 1.0, 0.4473], ["Si", 0.3333, 0.3333, 0.4473], ["Si", 0.5, 0.6667, 0.4473], ["Si", 0.5, 0.1667, 0.4473], ["Si", 0.6667, 0.5, 0.4473], ["Si", 0.8333, 0.8333, 0.4473], ["Si", 0.6667, 1.0, 0.4473], ["Si", 0.8333, 0.3333, 0.4473], ["Si", 0.0, 0.6667, 0.4473], ["Si", 0.0, 0.1667, 0.4473], ["C", 0.1667, 0.6667, 0.4347], ["C", 0.3333, 0.0, 0.4347], ["C", 0.1667, 0.1667, 0.4347], ["C", 0.3333, 0.5, 0.4347], ["C", 0.5, 0.8333, 0.4347], ["C", 0.5, 0.3333, 0.4347], ["C", 0.6667, 0.6667, 0.4347], ["C", 0.8333, 0.0, 0.4347], ["C", 0.6667, 0.1667, 0.4347], ["C", 0.8333, 0.5, 0.4347], ["C", 0.0, 0.8333, 0.4347], ["C", 0.0, 0.3333, 0.4347], ["Si", 0.1667, 0.6667, 0.3969], ["Si", 0.3333, 0.0, 0.3969], ["Si", 0.1667, 0.1667, 0.3969], ["Si", 0.3333, 0.5, 0.3969], ["Si", 0.5, 0.8333, 0.3969], ["Si", 0.5, 0.3333, 0.3969], ["Si", 0.6667, 0.6667, 0.3969], ["Si", 0.8333, 0.0, 0.3969], ["Si", 0.6667, 0.1667, 0.3969], ["Si", 0.8333, 0.5, 0.3969], ["Si", 0.0, 0.8333, 0.3969], ["Si", 0.0, 0.3333, 0.3969], ["C", 1.0, 0.5, 0.3845], ["C", 0.1667, 0.8333, 0.3845], ["C", 0.0, 0.0, 0.3845], ["C", 0.1667, 0.3333, 0.3845], ["C", 0.3333, 0.6667, 0.3845], ["C", 0.3333, 0.1667, 0.3845], ["C", 0.5, 0.5, 0.3845], ["C", 0.6667, 0.8333, 0.3845], ["C", 0.5, 1.0, 0.3845], ["C", 0.6667, 0.3333, 0.3845], ["C", 0.8333, 0.6667, 0.3845], ["C", 0.8333, 0.1667, 0.3845], ["Si", 1.0, 0.5, 0.3466], ["Si", 0.1667, 0.8333, 0.3466], ["Si", 0.0, 0.0, 0.3466], ["Si", 0.1667, 0.3333, 0.3466], ["Si", 0.3333, 0.6667, 0.3466], ["Si", 0.3333, 0.1667, 0.3466], ["Si", 0.5, 0.5, 0.3466], ["Si", 0.6667, 0.8333, 0.3466], ["Si", 0.5, 1.0, 0.3466], ["Si", 0.6667, 0.3333, 0.3466], ["Si", 0.8333, 0.6667, 0.3466], ["Si", 0.8333, 0.1667, 0.3466], ["C", 0.1667, 0.6667, 0.334], ["C", 0.3333, 0.0, 0.334], ["C", 0.1667, 0.1667, 0.334], ["C", 0.3333, 0.5, 0.334], ["C", 0.5, 0.8333, 0.334], ["C", 0.5, 0.3333, 0.334], ["C", 0.6667, 0.6667, 0.334], ["C", 0.8333, 0.0, 0.334], ["C", 0.6667, 0.1667, 0.334], ["C", 0.8333, 0.5, 0.334], ["C", 0.0, 0.8333, 0.334], ["C", 0.0, 0.3333, 0.334], ["H", 0.1667, 0.6667, 0.3126], ["H", 0.3333, 0.0, 0.3126], ["H", 0.1667, 0.1667, 0.3126], ["H", 0.3333, 0.5, 0.3126], ["H", 0.5, 0.8333, 0.3126], ["H", 0.5, 0.3333, 0.3126], ["H", 0.6667, 0.6667, 0.3126], ["H", 0.8333, 0.0, 0.3126], ["H", 0.6667, 0.1667, 0.3126], ["H", 0.8333, 0.5, 0.3126], ["H", 0.0, 0.8333, 0.3126], ["H", 0.0, 0.3333, 0.3126], ["Si", 0.999, 0.4973, 0.9995], ["Si", 0.1672, 0.8339, 0.9962], ["Si", 0.0026, 0.0036, 0.0075], ["Si", 0.1655, 0.341, 0.9986], ["Si", 0.3348, 0.6695, 0.012], ["Si", 0.336, 0.1682, 0.996], ["Si", 0.4996, 0.5054, 0.9999], ["Si", 0.6631, 0.8316, 0.9991], ["Si", 0.4993, 0.0039, 0.9987], ["Si", 0.6686, 0.3388, 0.9979], ["Si", 0.8301, 0.6784, 0.9986], ["Si", 0.8365, 0.1688, 0.9962], ["C", 0.1653, 0.6678, 0.0126], ["C", 0.3314, 0.0007, 0.0113], ["C", 0.1703, 0.1734, 0.0109], ["C", 0.3317, 0.5, 0.0141], ["C", 0.5023, 0.8388, 0.013], ["C", 0.5, 0.3352, 0.0114], ["C", 0.6647, 0.6701, 0.0133], ["C", 0.8317, 0.9997, 0.0117], ["C", 0.6691, 0.1699, 0.0107], ["C", 0.8348, 0.5074, 0.0108], ["C", 0.0033, 0.8355, 0.0123], ["C", 0.9982, 0.3326, 0.0126], ["Si", 0.1649, 0.667, 0.0511], ["Si", 0.3332, 0.0009, 0.0492], ["Si", 0.1684, 0.1685, 0.0503], ["Si", 0.3327, 0.4983, 0.0516], ["Si", 0.5018, 0.8357, 0.0514], ["Si", 0.5006, 0.333, 0.0494], ["Si", 0.6668, 0.6669, 0.0504], ["Si", 0.8325, 0.0, 0.0505], ["Si", 0.6674, 0.1684, 0.0492], ["Si", 0.8325, 0.5006, 0.0494], ["Si", 0.0009, 0.833, 0.0506], ["Si", 0.9988, 0.3327, 0.0499], ["C", 0.1667, 0.5, 0.0628], ["C", 0.3333, 0.8333, 0.0628], ["C", 0.1667, 1.0, 0.0628], ["C", 0.3333, 0.3333, 0.0628], ["C", 0.5, 0.6667, 0.0628], ["C", 0.5, 0.1667, 0.0628], ["C", 0.6667, 0.5, 0.0628], ["C", 0.8333, 0.8333, 0.0628], ["C", 0.6667, 1.0, 0.0628], ["C", 0.8333, 0.3333, 0.0628], ["C", 0.0, 0.6667, 0.0628], ["C", 0.0, 0.1667, 0.0628], ["Si", 0.1667, 0.5, 0.1007], ["Si", 0.3333, 0.8333, 0.1007], ["Si", 0.1667, 1.0, 0.1007], ["Si", 0.3333, 0.3333, 0.1007], ["Si", 0.5, 0.6667, 0.1007], ["Si", 0.5, 0.1667, 0.1007], ["Si", 0.6667, 0.5, 0.1007], ["Si", 0.8333, 0.8333, 0.1007], ["Si", 0.6667, 1.0, 0.1007], ["Si", 0.8333, 0.3333, 0.1007], ["Si", 0.0, 0.6667, 0.1007], ["Si", 0.0, 0.1667, 0.1007], ["C", 0.1667, 0.6667, 0.1133], ["C", 0.3333, 0.0, 0.1133], ["C", 0.1667, 0.1667, 0.1133], ["C", 0.3333, 0.5, 0.1133], ["C", 0.5, 0.8333, 0.1133], ["C", 0.5, 0.3333, 0.1133], ["C", 0.6667, 0.6667, 0.1133], ["C", 0.8333, 0.0, 0.1133], ["C", 0.6667, 0.1667, 0.1133], ["C", 0.8333, 0.5, 0.1133], ["C", 0.0, 0.8333, 0.1133], ["C", 0.0, 0.3333, 0.1133], ["Si", 0.1667, 0.6667, 0.1511], ["Si", 0.3333, 0.0, 0.1511], ["Si", 0.1667, 0.1667, 0.1511], ["Si", 0.3333, 0.5, 0.1511], ["Si", 0.5, 0.8333, 0.1511], ["Si", 0.5, 0.3333, 0.1511], ["Si", 0.6667, 0.6667, 0.1511], ["Si", 0.8333, 0.0, 0.1511], ["Si", 0.6667, 0.1667, 0.1511], ["Si", 0.8333, 0.5, 0.1511], ["Si", 0.0, 0.8333, 0.1511], ["Si", 0.0, 0.3333, 0.1511], ["C", 1.0, 0.5, 0.1635], ["C", 0.1667, 0.8333, 0.1635], ["C", 0.0, 0.0, 0.1635], ["C", 0.1667, 0.3333, 0.1635], ["C", 0.3333, 0.6667, 0.1635], ["C", 0.3333, 0.1667, 0.1635], ["C", 0.5, 0.5, 0.1635], ["C", 0.6667, 0.8333, 0.1635], ["C", 0.5, 1.0, 0.1635], ["C", 0.6667, 0.3333, 0.1635], ["C", 0.8333, 0.6667, 0.1635], ["C", 0.8333, 0.1667, 0.1635], ["Si", 1.0, 0.5, 0.2014], ["Si", 0.1667, 0.8333, 0.2014], ["Si", 0.0, 0.0, 0.2014], ["Si", 0.1667, 0.3333, 0.2014], ["Si", 0.3333, 0.6667, 0.2014], ["Si", 0.3333, 0.1667, 0.2014], ["Si", 0.5, 0.5, 0.2014], ["Si", 0.6667, 0.8333, 0.2014], ["Si", 0.5, 1.0, 0.2014], ["Si", 0.6667, 0.3333, 0.2014], ["Si", 0.8333, 0.6667, 0.2014], ["Si", 0.8333, 0.1667, 0.2014], ["C", 0.1667, 0.6667, 0.214], ["C", 0.3333, 0.0, 0.214], ["C", 0.1667, 0.1667, 0.214], ["C", 0.3333, 0.5, 0.214], ["C", 0.5, 0.8333, 0.214], ["C", 0.5, 0.3333, 0.214], ["C", 0.6667, 0.6667, 0.214], ["C", 0.8333, 0.0, 0.214], ["C", 0.6667, 0.1667, 0.214], ["C", 0.8333, 0.5, 0.214], ["C", 0.0, 0.8333, 0.214], ["C", 0.0, 0.3333, 0.214], ["H", 0.1667, 0.6667, 0.2354], ["H", 0.3333, 0.0, 0.2354], ["H", 0.1667, 0.1667, 0.2354], ["H", 0.3333, 0.5, 0.2354], ["H", 0.5, 0.8333, 0.2354], ["H", 0.5, 0.3333, 0.2354], ["H", 0.6667, 0.6667, 0.2354], ["H", 0.8333, 0.0, 0.2354], ["H", 0.6667, 0.1667, 0.2354], ["H", 0.8333, 0.5, 0.2354], ["H", 0.0, 0.8333, 0.2354], ["H", 0.0, 0.3333, 0.2354], ["Sc", 0.3336, 0.9985, 0.6057], ["Sr", 0.0856, 0.7281, 0.7851], ["Sr", 0.5013, 0.0794, 0.854], ["O", 0.5081, 0.6633, 0.6309], ["Sc", 0.5817, 0.6758, 0.9382], ["O", 0.8183, 0.7061, 0.6322], ["Sr", 0.6573, 0.986, 0.6526], ["Sc", 0.0076, 0.3189, 0.9406], ["Sc", 0.6762, 0.188, 0.6035], ["Sr", 0.8628, 0.4252, 0.871], ["O", 0.8294, 0.7161, 0.9672], ["O", 0.4628, 0.2954, 0.6921], ["Sr", 0.045, 0.3478, 0.663], ["O", 0.1678, 0.6377, 0.7482], ["O", 0.531, 0.5523, 0.7982], ["O", 0.0565, 0.9371, 0.7782], ["Sc", 0.6672, 0.6883, 0.6035], ["O", 0.8372, 0.6581, 0.8651], ["O", 0.4049, 0.0497, 0.7445], ["O", 0.4942, 0.9922, 0.9663], ["O", 0.4044, 0.8195, 0.6659], ["O", 0.6772, 0.842, 0.5811], ["O", 0.3144, 0.1466, 0.5799], ["N", 0.1668, 0.883, 0.6368], ["Sr", 0.6159, 0.2574, 0.7239], ["O", 0.3101, 0.4296, 0.6672], ["Sc", 0.3934, 0.4281, 0.7074], ["O", 0.7256, 0.7248, 0.7503], ["Sc", 0.0962, 0.4914, 0.7192], ["O", 0.6368, 0.3921, 0.8343], ["N", 0.6978, 0.3597, 0.5825], ["O", 0.1612, 0.551, 0.6293], ["O", 0.1762, 0.3673, 0.9668], ["Sc", 0.7411, 0.6299, 0.8302], ["Sc", 0.6341, 0.7556, 0.7171], ["O", 0.1663, 0.344, 0.7826], ["Sc", 0.4384, 0.3909, 0.8261], ["O", 0.4293, 0.9754, 0.911], ["Sc", 0.9772, 0.1626, 0.605], ["N", 0.45, 0.8224, 0.8564], ["Sr", 0.1324, 0.0432, 0.8219], ["Sc", 0.6411, 0.5259, 0.7691], ["N", 0.9002, 0.3064, 0.7235], ["Sc", 0.3292, 0.9856, 0.9451], ["N", 0.0018, 0.0547, 0.6359], ["N", 0.8645, 0.0739, 0.7643], ["O", 0.8395, 0.2225, 0.6309], ["Sc", 0.2451, 0.72, 0.843], ["O", 0.6514, 0.8349, 0.967], ["O", 0.9958, 0.0111, 0.5808], ["Sc", 0.1352, 0.4097, 0.8202], ["Sc", 0.5039, 0.3677, 0.9483], ["Sc", 0.7676, 0.0763, 0.8038], ["N", 0.5039, 0.013, 0.5845], ["Sc", 0.002, 0.8869, 0.6142], ["O", 0.3184, 0.6673, 0.58], ["Sc", 0.2026, 0.7255, 0.6527], ["O", 0.3584, 0.2035, 0.8022], ["O", 0.1521, 0.8342, 0.5815], ["N", 0.8503, 0.1614, 0.9629], ["O", 0.1984, 0.8606, 0.8271], ["N", 0.7075, 0.8406, 0.9054], ["Sc", 0.9763, 0.2954, 0.7665], ["N", 0.7602, 0.8747, 0.8163], ["Sc", 0.3207, 0.539, 0.606], ["Sc", 0.4961, 0.832, 0.8968], ["O", 0.6265, 0.5168, 0.918], ["O", 0.0136, 0.4959, 0.9674], ["Sc", 0.4374, 0.6446, 0.6688], ["O", 0.6721, 0.351, 0.9647], ["Sr", 0.3502, 0.5642, 0.7649], ["O", 0.1577, 0.3409, 0.5833], ["O", 0.6038, 0.6196, 0.6867], ["N", 0.7293, 0.9446, 0.6967], ["Sr", 0.8573, 0.0586, 0.8767], ["O", 0.0526, 0.0679, 0.7067], ["N", 0.6034, 0.1133, 0.8071], ["O", 0.8242, 0.5884, 0.7958], ["O", 0.8395, 0.6864, 0.5804], ["O", 0.4791, 0.4352, 0.7428], ["N", 0.1613, 0.8129, 0.9626], ["Sr", 0.9004, 0.5892, 0.939], ["Sr", 0.6749, 0.1658, 0.9294], ["Sr", 0.2734, 0.643, 0.9547], ["N", 0.3396, 0.1678, 0.962], ["Sr", 0.9102, 0.8738, 0.6753], ["O", 0.6378, 0.3282, 0.7698], ["Sc", 0.5264, 0.7327, 0.8292], ["O", 0.2256, 0.3072, 0.8407], ["N", 0.399, 0.6402, 0.9159], ["Sc", 0.6706, 0.6496, 0.8857], ["Sr", 0.9622, 0.5665, 0.6018], ["O", 0.4203, 0.6642, 0.7141], ["N", 0.4904, 0.5089, 0.5848], ["Sr", 0.3301, 0.8335, 0.7167], ["O", 0.1142, 0.6049, 0.6854], ["Sc", 0.8903, 0.1008, 0.7203], ["Sc", 0.4947, 0.319, 0.594], ["Sr", 0.2422, 0.4305, 0.8856], ["Sr", 0.8956, 0.9711, 0.9432], ["N", 0.4899, 0.2065, 0.6268], ["Sc", 0.8511, 0.8822, 0.7771], ["O", 0.8308, 0.1688, 0.5793], ["Sr", 0.6106, 0.4504, 0.6566], ["O", 0.9207, 0.4064, 0.9158], ["N", 0.543, 0.5833, 0.8517], ["O", 0.1093, 0.5093, 0.8546], ["N", 0.4866, 0.5186, 0.967], ["N", 0.9154, 0.312, 0.8057], ["O", 0.2975, 0.6289, 0.8118], ["Sc", 0.4656, 0.1267, 0.782], ["O", 0.0295, 0.1968, 0.9115], ["Sc", 0.7413, 0.3495, 0.8049], ["Sr", 0.2035, 0.1627, 0.7511], ["Sr", 0.2583, 0.1443, 0.6614], ["O", 0.7158, 0.1648, 0.8778], ["O", 0.2016, 0.3788, 0.7251]]}, "structure_after_r2scan": {"lattice_angstrom": [[9.228, 5.328, 0.0], [-9.228, 5.328, 0.0], [0.0, 0.0, 50.01]], "sites_fractional": [["Si", 0.9999, 0.4992, 0.5392], ["Si", 0.1618, 0.8347, 0.5487], ["Si", 0.9973, 0.9995, 0.548], ["Si", 0.1664, 0.3332, 0.5501], ["Si", 0.3329, 0.6672, 0.5483], ["Si", 0.326, 0.158, 0.5476], ["Si", 0.4972, 0.5004, 0.5498], ["Si", 0.6661, 0.8329, 0.5496], ["Si", 0.4987, 0.9983, 0.5505], ["Si", 0.6739, 0.3344, 0.5494], ["Si", 0.8337, 0.673, 0.5478], ["Si", 0.8274, 0.1618, 0.547], ["C", 0.1663, 0.6687, 0.5354], ["C", 0.3309, 0.9957, 0.5355], ["C", 0.1643, 0.1676, 0.5359], ["C", 0.3304, 0.4986, 0.5362], ["C", 0.4996, 0.8328, 0.5363], ["C", 0.4993, 0.331, 0.5374], ["C", 0.6642, 0.6653, 0.5358], ["C", 0.8313, 0.9982, 0.5352], ["C", 0.6648, 0.1658, 0.5353], ["C", 0.8343, 0.5037, 0.5351], ["C", 0.9992, 0.8354, 0.5349], ["C", 0.9992, 0.3308, 0.5357], ["Si", 0.1675, 0.6683, 0.4969], ["Si", 0.3331, 0.9992, 0.498], ["Si", 0.1666, 0.1672, 0.498], ["Si", 0.3335, 0.4994, 0.4983], ["Si", 0.5007, 0.8334, 0.4985], ["Si", 0.4998, 0.3325, 0.4987], ["Si", 0.6658, 0.6668, 0.4982], ["Si", 0.832, 0.9986, 0.4978], ["Si", 0.6649, 0.1654, 0.498], ["Si", 0.8326, 0.5006, 0.4968], ["Si", 1.0, 0.8345, 0.4976], ["Si", 0.0002, 0.332, 0.4969], ["C", 0.1667, 0.5, 0.4851], ["C", 0.3333, 0.8333, 0.4851], ["C", 0.1667, 1.0, 0.4851], ["C", 0.3333, 0.3333, 0.4851], ["C", 0.5, 0.6667, 0.4851], ["C", 0.5, 0.1667, 0.4851], ["C", 0.6667, 0.5, 0.4851], ["C", 0.8333, 0.8333, 0.4851], ["C", 0.6667, 1.0, 0.4851], ["C", 0.8333, 0.3333, 0.4851], ["C", 0.0, 0.6667, 0.4851], ["C", 0.0, 0.1667, 0.4851], ["Si", 0.1667, 0.5, 0.4473], ["Si", 0.3333, 0.8333, 0.4473], ["Si", 0.1667, 1.0, 0.4473], ["Si", 0.3333, 0.3333, 0.4473], ["Si", 0.5, 0.6667, 0.4473], ["Si", 0.5, 0.1667, 0.4473], ["Si", 0.6667, 0.5, 0.4473], ["Si", 0.8333, 0.8333, 0.4473], ["Si", 0.6667, 1.0, 0.4473], ["Si", 0.8333, 0.3333, 0.4473], ["Si", 0.0, 0.6667, 0.4473], ["Si", 0.0, 0.1667, 0.4473], ["C", 0.1667, 0.6667, 0.4347], ["C", 0.3333, 0.0, 0.4347], ["C", 0.1667, 0.1667, 0.4347], ["C", 0.3333, 0.5, 0.4347], ["C", 0.5, 0.8333, 0.4347], ["C", 0.5, 0.3333, 0.4347], ["C", 0.6667, 0.6667, 0.4347], ["C", 0.8333, 0.0, 0.4347], ["C", 0.6667, 0.1667, 0.4347], ["C", 0.8333, 0.5, 0.4347], ["C", 0.0, 0.8333, 0.4347], ["C", 0.0, 0.3333, 0.4347], ["Si", 0.1667, 0.6667, 0.3969], ["Si", 0.3333, 0.0, 0.3969], ["Si", 0.1667, 0.1667, 0.3969], ["Si", 0.3333, 0.5, 0.3969], ["Si", 0.5, 0.8333, 0.3969], ["Si", 0.5, 0.3333, 0.3969], ["Si", 0.6667, 0.6667, 0.3969], ["Si", 0.8333, 0.0, 0.3969], ["Si", 0.6667, 0.1667, 0.3969], ["Si", 0.8333, 0.5, 0.3969], ["Si", 0.0, 0.8333, 0.3969], ["Si", 0.0, 0.3333, 0.3969], ["C", 1.0, 0.5, 0.3845], ["C", 0.1667, 0.8333, 0.3845], ["C", 0.0, 0.0, 0.3845], ["C", 0.1667, 0.3333, 0.3845], ["C", 0.3333, 0.6667, 0.3845], ["C", 0.3333, 0.1667, 0.3845], ["C", 0.5, 0.5, 0.3845], ["C", 0.6667, 0.8333, 0.3845], ["C", 0.5, 1.0, 0.3845], ["C", 0.6667, 0.3333, 0.3845], ["C", 0.8333, 0.6667, 0.3845], ["C", 0.8333, 0.1667, 0.3845], ["Si", 1.0, 0.5, 0.3466], ["Si", 0.1667, 0.8333, 0.3466], ["Si", 0.0, 0.0, 0.3466], ["Si", 0.1667, 0.3333, 0.3466], ["Si", 0.3333, 0.6667, 0.3466], ["Si", 0.3333, 0.1667, 0.3466], ["Si", 0.5, 0.5, 0.3466], ["Si", 0.6667, 0.8333, 0.3466], ["Si", 0.5, 1.0, 0.3466], ["Si", 0.6667, 0.3333, 0.3466], ["Si", 0.8333, 0.6667, 0.3466], ["Si", 0.8333, 0.1667, 0.3466], ["C", 0.1667, 0.6667, 0.334], ["C", 0.3333, 0.0, 0.334], ["C", 0.1667, 0.1667, 0.334], ["C", 0.3333, 0.5, 0.334], ["C", 0.5, 0.8333, 0.334], ["C", 0.5, 0.3333, 0.334], ["C", 0.6667, 0.6667, 0.334], ["C", 0.8333, 0.0, 0.334], ["C", 0.6667, 0.1667, 0.334], ["C", 0.8333, 0.5, 0.334], ["C", 0.0, 0.8333, 0.334], ["C", 0.0, 0.3333, 0.334], ["H", 0.1667, 0.6667, 0.3126], ["H", 0.3333, 0.0, 0.3126], ["H", 0.1667, 0.1667, 0.3126], ["H", 0.3333, 0.5, 0.3126], ["H", 0.5, 0.8333, 0.3126], ["H", 0.5, 0.3333, 0.3126], ["H", 0.6667, 0.6667, 0.3126], ["H", 0.8333, 0.0, 0.3126], ["H", 0.6667, 0.1667, 0.3126], ["H", 0.8333, 0.5, 0.3126], ["H", 0.0, 0.8333, 0.3126], ["H", 0.0, 0.3333, 0.3126], ["Si", 0.0019, 0.4961, 0.9991], ["Si", 0.1683, 0.8316, 0.9965], ["Si", 0.0028, 0.0017, 0.0075], ["Si", 0.1671, 0.3394, 0.9986], ["Si", 0.3348, 0.6677, 0.0107], ["Si", 0.3358, 0.1645, 0.996], ["Si", 0.5016, 0.5032, 0.9998], ["Si", 0.6642, 0.8288, 0.999], ["Si", 0.5002, 0.0019, 0.9991], ["Si", 0.6704, 0.3357, 0.9982], ["Si", 0.8307, 0.6743, 0.9985], ["Si", 0.8384, 0.1658, 0.9966], ["C", 0.1658, 0.6662, 0.0128], ["C", 0.3324, 0.9989, 0.0116], ["C", 0.1708, 0.1714, 0.0109], ["C", 0.3336, 0.4994, 0.0138], ["C", 0.5028, 0.8365, 0.013], ["C", 0.5009, 0.3328, 0.0114], ["C", 0.6662, 0.6679, 0.0133], ["C", 0.8319, 0.9974, 0.0121], ["C", 0.6702, 0.1675, 0.0109], ["C", 0.8367, 0.5052, 0.0107], ["C", 0.0034, 0.8339, 0.0122], ["C", 0.9997, 0.3313, 0.0126], ["Si", 0.1653, 0.6667, 0.0509], ["Si", 0.3334, 0.0006, 0.0492], ["Si", 0.1681, 0.1681, 0.0502], ["Si", 0.3329, 0.4986, 0.0514], ["Si", 0.5015, 0.8349, 0.0512], ["Si", 0.5008, 0.3325, 0.0492], ["Si", 0.6668, 0.6664, 0.0502], ["Si", 0.8324, 0.9993, 0.0505], ["Si", 0.6675, 0.1679, 0.0491], ["Si", 0.833, 0.5002, 0.0491], ["Si", 0.0008, 0.8329, 0.0505], ["Si", 0.9989, 0.3324, 0.0497], ["C", 0.1667, 0.5, 0.0628], ["C", 0.3333, 0.8333, 0.0628], ["C", 0.1667, 1.0, 0.0628], ["C", 0.3333, 0.3333, 0.0628], ["C", 0.5, 0.6667, 0.0628], ["C", 0.5, 0.1667, 0.0628], ["C", 0.6667, 0.5, 0.0628], ["C", 0.8333, 0.8333, 0.0628], ["C", 0.6667, 1.0, 0.0628], ["C", 0.8333, 0.3333, 0.0628], ["C", 0.0, 0.6667, 0.0628], ["C", 0.0, 0.1667, 0.0628], ["Si", 0.1667, 0.5, 0.1007], ["Si", 0.3333, 0.8333, 0.1007], ["Si", 0.1667, 1.0, 0.1007], ["Si", 0.3333, 0.3333, 0.1007], ["Si", 0.5, 0.6667, 0.1007], ["Si", 0.5, 0.1667, 0.1007], ["Si", 0.6667, 0.5, 0.1007], ["Si", 0.8333, 0.8333, 0.1007], ["Si", 0.6667, 1.0, 0.1007], ["Si", 0.8333, 0.3333, 0.1007], ["Si", 0.0, 0.6667, 0.1007], ["Si", 0.0, 0.1667, 0.1007], ["C", 0.1667, 0.6667, 0.1133], ["C", 0.3333, 0.0, 0.1133], ["C", 0.1667, 0.1667, 0.1133], ["C", 0.3333, 0.5, 0.1133], ["C", 0.5, 0.8333, 0.1133], ["C", 0.5, 0.3333, 0.1133], ["C", 0.6667, 0.6667, 0.1133], ["C", 0.8333, 0.0, 0.1133], ["C", 0.6667, 0.1667, 0.1133], ["C", 0.8333, 0.5, 0.1133], ["C", 0.0, 0.8333, 0.1133], ["C", 0.0, 0.3333, 0.1133], ["Si", 0.1667, 0.6667, 0.1511], ["Si", 0.3333, 0.0, 0.1511], ["Si", 0.1667, 0.1667, 0.1511], ["Si", 0.3333, 0.5, 0.1511], ["Si", 0.5, 0.8333, 0.1511], ["Si", 0.5, 0.3333, 0.1511], ["Si", 0.6667, 0.6667, 0.1511], ["Si", 0.8333, 0.0, 0.1511], ["Si", 0.6667, 0.1667, 0.1511], ["Si", 0.8333, 0.5, 0.1511], ["Si", 0.0, 0.8333, 0.1511], ["Si", 0.0, 0.3333, 0.1511], ["C", 1.0, 0.5, 0.1635], ["C", 0.1667, 0.8333, 0.1635], ["C", 0.0, 0.0, 0.1635], ["C", 0.1667, 0.3333, 0.1635], ["C", 0.3333, 0.6667, 0.1635], ["C", 0.3333, 0.1667, 0.1635], ["C", 0.5, 0.5, 0.1635], ["C", 0.6667, 0.8333, 0.1635], ["C", 0.5, 1.0, 0.1635], ["C", 0.6667, 0.3333, 0.1635], ["C", 0.8333, 0.6667, 0.1635], ["C", 0.8333, 0.1667, 0.1635], ["Si", 1.0, 0.5, 0.2014], ["Si", 0.1667, 0.8333, 0.2014], ["Si", 0.0, 0.0, 0.2014], ["Si", 0.1667, 0.3333, 0.2014], ["Si", 0.3333, 0.6667, 0.2014], ["Si", 0.3333, 0.1667, 0.2014], ["Si", 0.5, 0.5, 0.2014], ["Si", 0.6667, 0.8333, 0.2014], ["Si", 0.5, 1.0, 0.2014], ["Si", 0.6667, 0.3333, 0.2014], ["Si", 0.8333, 0.6667, 0.2014], ["Si", 0.8333, 0.1667, 0.2014], ["C", 0.1667, 0.6667, 0.214], ["C", 0.3333, 0.0, 0.214], ["C", 0.1667, 0.1667, 0.214], ["C", 0.3333, 0.5, 0.214], ["C", 0.5, 0.8333, 0.214], ["C", 0.5, 0.3333, 0.214], ["C", 0.6667, 0.6667, 0.214], ["C", 0.8333, 0.0, 0.214], ["C", 0.6667, 0.1667, 0.214], ["C", 0.8333, 0.5, 0.214], ["C", 0.0, 0.8333, 0.214], ["C", 0.0, 0.3333, 0.214], ["H", 0.1667, 0.6667, 0.2354], ["H", 0.3333, 0.0, 0.2354], ["H", 0.1667, 0.1667, 0.2354], ["H", 0.3333, 0.5, 0.2354], ["H", 0.5, 0.8333, 0.2354], ["H", 0.5, 0.3333, 0.2354], ["H", 0.6667, 0.6667, 0.2354], ["H", 0.8333, 0.0, 0.2354], ["H", 0.6667, 0.1667, 0.2354], ["H", 0.8333, 0.5, 0.2354], ["H", 0.0, 0.8333, 0.2354], ["H", 0.0, 0.3333, 0.2354], ["Sc", 0.3317, 0.9882, 0.6058], ["Sr", 0.11, 0.6793, 0.7858], ["Sr", 0.5253, 0.0538, 0.8487], ["O", 0.5027, 0.6336, 0.6313], ["Sc", 0.5982, 0.6705, 0.938], ["O", 0.8221, 0.6745, 0.6312], ["Sr", 0.6869, 0.9561, 0.6547], ["Sc", 0.0111, 0.3112, 0.9411], ["Sc", 0.6716, 0.1726, 0.6039], ["Sr", 0.8807, 0.3908, 0.8713], ["O", 0.8305, 0.7073, 0.9669], ["O", 0.459, 0.2467, 0.6947], ["Sr", 0.0318, 0.3211, 0.6611], ["O", 0.1283, 0.5019, 0.7549], ["O", 0.5625, 0.5094, 0.7981], ["O", 0.0931, 0.8967, 0.7775], ["Sc", 0.6646, 0.6701, 0.604], ["O", 0.8565, 0.623, 0.8667], ["O", 0.4242, 0.0142, 0.7441], ["O", 0.4944, 0.9875, 0.9669], ["O", 0.4243, 0.7977, 0.6668], ["O", 0.6757, 0.8294, 0.582], ["O", 0.3142, 0.1416, 0.5803], ["N", 0.165, 0.8612, 0.6373], ["Sr", 0.6432, 0.2175, 0.723], ["O", 0.2928, 0.3976, 0.6729], ["Sc", 0.3981, 0.3867, 0.7088], ["O", 0.7808, 0.6966, 0.7483], ["Sc", 0.1209, 0.4435, 0.7172], ["O", 0.6779, 0.3577, 0.834], ["N", 0.6989, 0.3524, 0.5831], ["O", 0.1641, 0.5395, 0.6305], ["O", 0.1818, 0.3667, 0.9669], ["Sc", 0.7661, 0.5854, 0.8307], ["Sc", 0.6428, 0.691, 0.719], ["O", 0.2175, 0.2971, 0.7891], ["Sc", 0.4638, 0.3525, 0.8271], ["O", 0.4294, 0.9482, 0.9122], ["Sc", 0.9702, 0.1424, 0.6046], ["N", 0.483, 0.7975, 0.8552], ["Sr", 0.1589, 0.0043, 0.822], ["Sc", 0.6812, 0.5011, 0.7686], ["N", 0.9232, 0.2635, 0.7082], ["Sc", 0.3304, 0.9771, 0.9449], ["N", 0.9813, 0.0234, 0.6358], ["N", 0.912, 0.0499, 0.7617], ["O", 0.8269, 0.196, 0.6312], ["Sc", 0.2733, 0.6821, 0.8441], ["O", 0.6548, 0.8297, 0.9669], ["O", 0.9964, 0.002, 0.5806], ["Sc", 0.1664, 0.3703, 0.8238], ["Sc", 0.507, 0.3589, 0.9488], ["Sc", 0.8054, 0.0451, 0.8], ["N", 0.5002, 0.0045, 0.5842], ["Sc", 0.9991, 0.8691, 0.6135], ["O", 0.3115, 0.6598, 0.5804], ["Sc", 0.2181, 0.7134, 0.6545], ["O", 0.4033, 0.1519, 0.8107], ["O", 0.1498, 0.8293, 0.5814], ["N", 0.8558, 0.1533, 0.9635], ["O", 0.2144, 0.8107, 0.8275], ["N", 0.7326, 0.824, 0.9056], ["Sc", 0.0522, 0.2759, 0.7681], ["N", 0.7869, 0.8412, 0.8129], ["Sc", 0.3197, 0.5295, 0.6055], ["Sc", 0.5229, 0.8286, 0.8958], ["O", 0.6262, 0.4989, 0.9182], ["O", 0.0211, 0.4945, 0.9671], ["Sc", 0.442, 0.6083, 0.6701], ["O", 0.6747, 0.3446, 0.9653], ["Sr", 0.3766, 0.5186, 0.7676], ["O", 0.1543, 0.3321, 0.5835], ["O", 0.6011, 0.5693, 0.6852], ["N", 0.7365, 0.8852, 0.6994], ["Sr", 0.8816, 0.0436, 0.8772], ["O", 0.0708, 0.0202, 0.7033], ["N", 0.6409, 0.0826, 0.8033], ["O", 0.8553, 0.5491, 0.7956], ["O", 0.8411, 0.6816, 0.5802], ["O", 0.5324, 0.4541, 0.7397], ["N", 0.1639, 0.8096, 0.963], ["Sr", 0.9005, 0.5773, 0.9383], ["Sr", 0.676, 0.1496, 0.9299], ["Sr", 0.2902, 0.6444, 0.9529], ["N", 0.3396, 0.1599, 0.962], ["Sr", 0.9113, 0.8168, 0.6752], ["O", 0.6584, 0.2966, 0.7681], ["Sc", 0.557, 0.7028, 0.8286], ["O", 0.2577, 0.2696, 0.8446], ["N", 0.4193, 0.6365, 0.9152], ["Sc", 0.6935, 0.6305, 0.8856], ["Sr", 0.9656, 0.5676, 0.6029], ["O", 0.4214, 0.6163, 0.7159], ["N", 0.4885, 0.4994, 0.5844], ["Sr", 0.3722, 0.8103, 0.7142], ["O", 0.1482, 0.6087, 0.6899], ["Sc", 0.9111, 0.0628, 0.7179], ["Sc", 0.4947, 0.3106, 0.5949], ["Sr", 0.2786, 0.4059, 0.8882], ["Sr", 0.9104, 0.9639, 0.9443], ["N", 0.4882, 0.1911, 0.6268], ["Sc", 0.89, 0.8523, 0.7752], ["O", 0.8303, 0.1628, 0.5793], ["Sr", 0.6266, 0.3958, 0.6596], ["O", 0.9075, 0.3829, 0.9173], ["N", 0.5712, 0.5495, 0.8513], ["O", 0.1381, 0.472, 0.8571], ["N", 0.4912, 0.512, 0.9668], ["N", 0.9537, 0.2754, 0.8057], ["O", 0.327, 0.5896, 0.8132], ["Sc", 0.4942, 0.0973, 0.7817], ["O", 0.0444, 0.1915, 0.9128], ["Sc", 0.7788, 0.3172, 0.8029], ["Sr", 0.2163, 0.085, 0.7443], ["Sr", 0.2431, 0.1142, 0.6634], ["O", 0.7182, 0.1236, 0.8801], ["O", 0.2116, 0.3172, 0.7316]]}, "definitions": "The barrier for holes is the channel's valence edge less the insulator's, and that for electrons is the insulator's conduction edge less the channel's. By our own rule, the glass's valence edge passes over one filled level for every 20 anions, which in oxides usually puts it 0.2 to 0.7 eV under the highest, and with nitrogen can put it further. Its conduction edge passes over up to as many empty levels that are spread over fewer than ten atoms.", "run_times": ["r²SCAN and HSE06 on the channel's crystal (8 atoms): 8 s on 16 vCPUs (Intel Xeon).", "melt, quench and vibrations of the glass with PET-MAD, 6 runs (107 atoms): 1,844 to 2,069 s each on 4 vCPUs (AMD EPYC).", "r²SCAN relaxation of the glass in the DFT code, 6 runs (107 atoms): 149 to 769 s each on 16 vCPUs (AMD EPYC, Intel Xeon).", "levels of the glass in the DFT code, once with HSE06 and twice with dielectric-dependent PBE0, 6 runs (107 atoms): 296 to 974 s each on 16 vCPUs (AMD EPYC, Intel Xeon).", "melt and quench of the insulator on the channel with PET-MAD, 10 runs (285 atoms): 711 to 4,258 s each on 16 vCPUs (AMD EPYC, Intel Xeon).", "r²SCAN relaxation of the stack in the DFT code, 10 runs (381 atoms): 263 to 419 s each on 16 vCPUs (AMD EPYC)."]}